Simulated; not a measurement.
{"material": "amorphous Al₀.₉B₀.₁O₁.₂₉N₀.₁₄ on GaN", "family": "amorphous insulators on GaN and silicon carbide", "design": {"channel": "GaN", "host": "Al", "guest": "B", "share": 0.1, "nitrogen": 0.1}, "what": "one periodic stack of amorphous Al₀.₉B₀.₁O₁.₂₉N₀.₁₄ and GaN(0001), with two interfaces", "formula": "Al50Ga120B5H18N129O78", "method": "Quenched from the melt with the learned potential PET-MAD, and partly relaxed in r²SCAN with the channel's inner planes held. The barriers use this stack's line-up, HSE06 edges for the channel, and dielectric-dependent PBE0 edges for the vibrating glass. The channel is two mirrored halves, whose backs are capped with hydrogen and face each other across a gap.", "check_against_measurements": {"summary": "Barriers for holes were compared with 18 photoemission values from three groups, mostly of simple oxides on GaN. A change of insulator within one group's values was 0.63 eV off, against 1.03 eV for predicting no change, but among the metal oxides alone it was hardly better than predicting no change. Barriers for electrons failed the same check (1.6 eV off, no better than no change), and oxynitrides, the interface's own dipole and the other properties are unchecked.", "properties": {"barrier for holes": {"bar": "missed, with an error in a change of 0.63 eV, where 0.5 was allowed and predicting no change gives 1.03", "least_change_taken_as_resolved": "0.65 eV"}}, "failed": {"barrier for electrons": "an error in a change of 1.63 eV, against a bar of 0.50 and 1.60 for predicting no change"}}, "known_limit": "Against 12 measured cases on GaN and SiC, ten of this method's conduction edges were within about 0.8 eV, as often high as low. MgO's was about 3 eV too low, and that of an oxide of Al and Ti 1.5 eV too high. So a change in the barrier for electrons between insulators was no better than predicting none.", "caveats": ["By our own rule, a cell is partly crystallised if its cations' strongest Bragg peak is over half a perfect crystal's. Glassy ones have 0.15 to 0.4 of it, and some lie between.", "The hybrid's gaps of these glasses can miss those of real films by about 2 eV either way. Silica's is 9.9 eV against a measured 8.9 (Afanas'ev and Stesmans, 2000), and MgO's barriers on GaN are 2.3 eV for holes and 0.1 for electrons, against a measured 1.2 and 2.8 (Supardan and colleagues, 2019)."], "against_photoemission": "This very pair wasn't compared. In the check's Al₂O₃ on GaN, the insulator's conduction edge over the channel's valence edge is 0.13 eV above the median of 3 series of measurements (whose values span 0.8 eV), and the barrier for holes is within 0.1 eV of the median of 2 series of measurements (whose values span 0.8 eV). Nitrogen moves the valence edge, and this design may miss by another amount.", "quench_ps": 13.8, "partly_crystallised": false, "strongest_bragg_peak_of_the_cations": 0.192, "barriers_ev": {"electrons": 3.272, "holes": 0.334}, "r2scan_gap_at_one_k_point_ev": 0.116, "largest_force_left_ev_angstrom": 0.108, "structure_from_learned_potential": {"lattice_angstrom": [[9.567, 5.524, 0.0], [-9.567, 5.524, 0.0], [0.0, 0.0, 47.074]], "sites_fractional": [["Ga", 0.0079, 0.5069, 0.5938], ["Ga", 0.1679, 0.8375, 0.5956], ["Ga", 0.0026, 0.0023, 0.5941], ["Ga", 0.1721, 0.3417, 0.5992], ["Ga", 0.339, 0.6775, 0.598], ["Ga", 0.3299, 0.1637, 0.5968], ["Ga", 0.4959, 0.4967, 0.5918], ["Ga", 0.6718, 0.8337, 0.5929], ["Ga", 0.5097, 0.0078, 0.5956], ["Ga", 0.6756, 0.3341, 0.5944], ["Ga", 0.8326, 0.666, 0.5928], ["Ga", 0.8414, 0.166, 0.5981], ["N", 0.1748, 0.6748, 0.5822], ["N", 0.3377, 0.0023, 0.5833], ["N", 0.1692, 0.1713, 0.5824], ["N", 0.3337, 0.509, 0.5824], ["N", 0.5049, 0.8375, 0.5831], ["N", 0.5017, 0.3282, 0.5832], ["N", 0.6654, 0.6639, 0.5804], ["N", 0.8369, 0.0014, 0.5813], ["N", 0.6762, 0.1689, 0.5818], ["N", 0.8382, 0.5022, 0.5809], ["N", 0.0009, 0.8334, 0.5819], ["N", 0.0036, 0.3364, 0.5835], ["Ga", 0.1684, 0.6679, 0.5406], ["Ga", 0.3341, 0.0007, 0.5411], ["Ga", 0.1674, 0.1682, 0.541], ["Ga", 0.3315, 0.501, 0.5409], ["Ga", 0.4996, 0.8331, 0.5409], ["Ga", 0.5, 0.3314, 0.5407], ["Ga", 0.6666, 0.6665, 0.5394], ["Ga", 0.8341, 0.0012, 0.5402], ["Ga", 0.6686, 0.1667, 0.5407], ["Ga", 0.834, 0.4999, 0.5399], ["Ga", 0.0005, 0.8336, 0.5402], ["Ga", 0.0005, 0.3328, 0.5416], ["N", 0.0, 0.5, 0.5273], ["N", 0.1667, 0.8333, 0.5273], ["N", 0.0, 0.0, 0.5273], ["N", 0.1667, 0.3333, 0.5273], ["N", 0.3333, 0.6667, 0.5273], ["N", 0.3333, 0.1667, 0.5273], ["N", 0.5, 0.5, 0.5273], ["N", 0.6667, 0.8333, 0.5273], ["N", 0.5, 0.0, 0.5273], ["N", 0.6667, 0.3333, 0.5273], ["N", 0.8333, 0.6667, 0.5273], ["N", 0.8333, 0.1667, 0.5273], ["Ga", 0.0, 0.5, 0.4857], ["Ga", 0.1667, 0.8333, 0.4857], ["Ga", 0.0, 0.0, 0.4857], ["Ga", 0.1667, 0.3333, 0.4857], ["Ga", 0.3333, 0.6667, 0.4857], ["Ga", 0.3333, 0.1667, 0.4857], ["Ga", 0.5, 0.5, 0.4857], ["Ga", 0.6667, 0.8333, 0.4857], ["Ga", 0.5, 0.0, 0.4857], ["Ga", 0.6667, 0.3333, 0.4857], ["Ga", 0.8333, 0.6667, 0.4857], ["Ga", 0.8333, 0.1667, 0.4857], ["N", 0.1667, 0.6667, 0.4721], ["N", 0.3333, 1.0, 0.4721], ["N", 0.1667, 0.1667, 0.4721], ["N", 0.3333, 0.5, 0.4721], ["N", 0.5, 0.8333, 0.4721], ["N", 0.5, 0.3333, 0.4721], ["N", 0.6667, 0.6667, 0.4721], ["N", 0.8333, 1.0, 0.4721], ["N", 0.6667, 0.1667, 0.4721], ["N", 0.8333, 0.5, 0.4721], ["N", 0.0, 0.8333, 0.4721], ["N", 1.0, 0.3333, 0.4721], ["Ga", 0.1667, 0.6667, 0.4305], ["Ga", 0.3333, 1.0, 0.4305], ["Ga", 0.1667, 0.1667, 0.4305], ["Ga", 0.3333, 0.5, 0.4305], ["Ga", 0.5, 0.8333, 0.4305], ["Ga", 0.5, 0.3333, 0.4305], ["Ga", 0.6667, 0.6667, 0.4305], ["Ga", 0.8333, 1.0, 0.4305], ["Ga", 0.6667, 0.1667, 0.4305], ["Ga", 0.8333, 0.5, 0.4305], ["Ga", 0.0, 0.8333, 0.4305], ["Ga", 1.0, 0.3333, 0.4305], ["N", 0.0, 0.5, 0.4169], ["N", 0.1667, 0.8333, 0.4169], ["N", 0.0, 0.0, 0.4169], ["N", 0.1667, 0.3333, 0.4169], ["N", 0.3333, 0.6667, 0.4169], ["N", 0.3333, 0.1667, 0.4169], ["N", 0.5, 0.5, 0.4169], ["N", 0.6667, 0.8333, 0.4169], ["N", 0.5, 0.0, 0.4169], ["N", 0.6667, 0.3333, 0.4169], ["N", 0.8333, 0.6667, 0.4169], ["N", 0.8333, 0.1667, 0.4169], ["Ga", 0.0, 0.5, 0.3753], ["Ga", 0.1667, 0.8333, 0.3753], ["Ga", 0.0, 0.0, 0.3753], ["Ga", 0.1667, 0.3333, 0.3753], ["Ga", 0.3333, 0.6667, 0.3753], ["Ga", 0.3333, 0.1667, 0.3753], ["Ga", 0.5, 0.5, 0.3753], ["Ga", 0.6667, 0.8333, 0.3753], ["Ga", 0.5, 0.0, 0.3753], ["Ga", 0.6667, 0.3333, 0.3753], ["Ga", 0.8333, 0.6667, 0.3753], ["Ga", 0.8333, 0.1667, 0.3753], ["N", 0.1667, 0.6667, 0.3617], ["N", 0.3333, 1.0, 0.3617], ["N", 0.1667, 0.1667, 0.3617], ["N", 0.3333, 0.5, 0.3617], ["N", 0.5, 0.8333, 0.3617], ["N", 0.5, 0.3333, 0.3617], ["N", 0.6667, 0.6667, 0.3617], ["N", 0.8333, 1.0, 0.3617], ["N", 0.6667, 0.1667, 0.3617], ["N", 0.8333, 0.5, 0.3617], ["N", 0.0, 0.8333, 0.3617], ["N", 1.0, 0.3333, 0.3617], ["H", 0.3333, 1.0, 0.3401], ["H", 0.1667, 0.1667, 0.3401], ["H", 0.3333, 0.5, 0.3401], ["H", 0.5, 0.8333, 0.3401], ["H", 0.6667, 0.6667, 0.3401], ["H", 0.6667, 0.1667, 0.3401], ["H", 0.8333, 0.5, 0.3401], ["H", 0.0, 0.8333, 0.3401], ["H", 1.0, 0.3333, 0.3401], ["Ga", 0.9983, 0.4997, 0.0007], ["Ga", 0.1686, 0.8396, 0.0014], ["Ga", 0.9954, 0.9948, 0.001], ["Ga", 0.163, 0.3277, 0.9966], ["Ga", 0.3283, 0.6631, 0.0008], ["Ga", 0.3379, 0.1705, 0.9983], ["Ga", 0.4984, 0.4983, 0.0011], ["Ga", 0.6606, 0.8271, 0.0029], ["Ga", 0.498, 0.9987, 0.0026], ["Ga", 0.6717, 0.3299, 0.0021], ["Ga", 0.8376, 0.6675, 0.9985], ["Ga", 0.8298, 0.1604, 0.0012], ["N", 0.166, 0.6695, 0.0135], ["N", 0.3344, 0.0046, 0.0145], ["N", 0.167, 0.1638, 0.0118], ["N", 0.3278, 0.4945, 0.0132], ["N", 0.4944, 0.8294, 0.0144], ["N", 0.5034, 0.3334, 0.0131], ["N", 0.6687, 0.6629, 0.0134], ["N", 0.8299, 0.9954, 0.0149], ["N", 0.6663, 0.1625, 0.0154], ["N", 0.8332, 0.5012, 0.0141], ["N", 0.9989, 0.8308, 0.0144], ["N", 0.9986, 0.33, 0.0123], ["Ga", 0.1668, 0.6674, 0.0553], ["Ga", 0.3333, 0.0012, 0.0557], ["Ga", 0.1672, 0.1667, 0.0543], ["Ga", 0.3318, 0.4986, 0.0549], ["Ga", 0.499, 0.8327, 0.0559], ["Ga", 0.5001, 0.3328, 0.0551], ["Ga", 0.6678, 0.6657, 0.0553], ["Ga", 0.8333, 0.9998, 0.0559], ["Ga", 0.667, 0.1662, 0.0562], ["Ga", 0.8336, 0.501, 0.0554], ["Ga", 0.9994, 0.8326, 0.0555], ["Ga", 0.0005, 0.3329, 0.0546], ["N", 0.0, 0.5, 0.0688], ["N", 0.1667, 0.8333, 0.0688], ["N", 0.0, 0.0, 0.0688], ["N", 0.1667, 0.3333, 0.0688], ["N", 0.3333, 0.6667, 0.0688], ["N", 0.3333, 0.1667, 0.0688], ["N", 0.5, 0.5, 0.0688], ["N", 0.6667, 0.8333, 0.0688], ["N", 0.5, 0.0, 0.0688], ["N", 0.6667, 0.3333, 0.0688], ["N", 0.8333, 0.6667, 0.0688], ["N", 0.8333, 0.1667, 0.0688], ["Ga", 0.0, 0.5, 0.1103], ["Ga", 0.1667, 0.8333, 0.1103], ["Ga", 0.0, 0.0, 0.1103], ["Ga", 0.1667, 0.3333, 0.1103], ["Ga", 0.3333, 0.6667, 0.1103], ["Ga", 0.3333, 0.1667, 0.1103], ["Ga", 0.5, 0.5, 0.1103], ["Ga", 0.6667, 0.8333, 0.1103], ["Ga", 0.5, 0.0, 0.1103], ["Ga", 0.6667, 0.3333, 0.1103], ["Ga", 0.8333, 0.6667, 0.1103], ["Ga", 0.8333, 0.1667, 0.1103], ["N", 0.1667, 0.6667, 0.1239], ["N", 0.3333, 1.0, 0.1239], ["N", 0.1667, 0.1667, 0.1239], ["N", 0.3333, 0.5, 0.1239], ["N", 0.5, 0.8333, 0.1239], ["N", 0.5, 0.3333, 0.1239], ["N", 0.6667, 0.6667, 0.1239], ["N", 0.8333, 1.0, 0.1239], ["N", 0.6667, 0.1667, 0.1239], ["N", 0.8333, 0.5, 0.1239], ["N", 0.0, 0.8333, 0.1239], ["N", 1.0, 0.3333, 0.1239], ["Ga", 0.1667, 0.6667, 0.1655], ["Ga", 0.3333, 1.0, 0.1655], ["Ga", 0.1667, 0.1667, 0.1655], ["Ga", 0.3333, 0.5, 0.1655], ["Ga", 0.5, 0.8333, 0.1655], ["Ga", 0.5, 0.3333, 0.1655], ["Ga", 0.6667, 0.6667, 0.1655], ["Ga", 0.8333, 1.0, 0.1655], ["Ga", 0.6667, 0.1667, 0.1655], ["Ga", 0.8333, 0.5, 0.1655], ["Ga", 0.0, 0.8333, 0.1655], ["Ga", 1.0, 0.3333, 0.1655], ["N", 0.0, 0.5, 0.1791], ["N", 0.1667, 0.8333, 0.1791], ["N", 0.0, 0.0, 0.1791], ["N", 0.1667, 0.3333, 0.1791], ["N", 0.3333, 0.6667, 0.1791], ["N", 0.3333, 0.1667, 0.1791], ["N", 0.5, 0.5, 0.1791], ["N", 0.6667, 0.8333, 0.1791], ["N", 0.5, 0.0, 0.1791], ["N", 0.6667, 0.3333, 0.1791], ["N", 0.8333, 0.6667, 0.1791], ["N", 0.8333, 0.1667, 0.1791], ["Ga", 0.0, 0.5, 0.2207], ["Ga", 0.1667, 0.8333, 0.2207], ["Ga", 0.0, 0.0, 0.2207], ["Ga", 0.1667, 0.3333, 0.2207], ["Ga", 0.3333, 0.6667, 0.2207], ["Ga", 0.3333, 0.1667, 0.2207], ["Ga", 0.5, 0.5, 0.2207], ["Ga", 0.6667, 0.8333, 0.2207], ["Ga", 0.5, 0.0, 0.2207], ["Ga", 0.6667, 0.3333, 0.2207], ["Ga", 0.8333, 0.6667, 0.2207], ["Ga", 0.8333, 0.1667, 0.2207], ["N", 0.1667, 0.6667, 0.2343], ["N", 0.3333, 1.0, 0.2343], ["N", 0.1667, 0.1667, 0.2343], ["N", 0.3333, 0.5, 0.2343], ["N", 0.5, 0.8333, 0.2343], ["N", 0.5, 0.3333, 0.2343], ["N", 0.6667, 0.6667, 0.2343], ["N", 0.8333, 1.0, 0.2343], ["N", 0.6667, 0.1667, 0.2343], ["N", 0.8333, 0.5, 0.2343], ["N", 0.0, 0.8333, 0.2343], ["N", 1.0, 0.3333, 0.2343], ["H", 0.3333, 1.0, 0.256], ["H", 0.1667, 0.1667, 0.256], ["H", 0.3333, 0.5, 0.256], ["H", 0.5, 0.8333, 0.256], ["H", 0.6667, 0.6667, 0.256], ["H", 0.6667, 0.1667, 0.256], ["H", 0.8333, 0.5, 0.256], ["H", 0.0, 0.8333, 0.256], ["H", 1.0, 0.3333, 0.256], ["O", 0.5, 0.658, 0.9123], ["Al", 0.9856, 0.4044, 0.8952], ["N", 0.119, 0.4303, 0.921], ["B", 0.4981, 0.0276, 0.8983], ["Al", 0.3416, 0.3354, 0.6491], ["O", 0.6809, 0.5421, 0.7667], ["O", 0.3109, 0.4585, 0.871], ["Al", 0.8497, 0.5101, 0.6458], ["O", 0.8753, 0.5625, 0.6809], ["O", 0.5363, 0.1846, 0.8078], ["O", 0.7918, 0.2548, 0.8372], ["O", 0.6568, 0.4481, 0.9271], ["Al", 0.8318, 0.488, 0.9446], ["N", 0.3324, 0.7508, 0.8694], ["O", 0.6554, 0.7389, 0.7301], ["Al", 0.4695, 0.634, 0.7416], ["Al", 0.835, 0.7997, 0.7453], ["Al", 0.0276, 0.2669, 0.6587], ["Al", 0.7903, 0.9506, 0.9491], ["O", 0.0987, 0.2092, 0.909], ["O", 0.8823, 0.6883, 0.7269], ["Al", 0.7859, 0.501, 0.7408], ["Al", 0.1674, 0.7037, 0.6512], ["O", 0.9346, 0.4666, 0.7328], ["O", 0.5469, 0.0385, 0.6344], ["O", 0.8635, 0.4459, 0.9098], ["Al", 0.6625, 0.1505, 0.949], ["O", 0.4914, 0.4913, 0.6312], ["Al", 0.652, 0.2884, 0.8341], ["Al", 0.467, 0.8994, 0.659], ["B", 0.4654, 0.8603, 0.8575], ["Al", 0.1979, 0.8483, 0.7711], ["O", 0.7893, 0.811, 0.7806], ["Al", 0.7099, 0.1836, 0.6517], ["O", 0.2927, 0.1543, 0.6373], ["O", 0.9506, 0.3541, 0.6749], ["O", 0.1466, 0.285, 0.9584], ["Al", 0.6139, 0.3695, 0.7851], ["O", 0.8414, 0.9135, 0.685], ["O", 0.6017, 0.8934, 0.6754], ["O", 0.3623, 0.913, 0.6859], ["Al", 0.9966, 0.6984, 0.8473], ["Al", 0.2885, 0.7622, 0.7114], ["Al", 0.1574, 0.5865, 0.9406], ["Al", 0.4581, 0.6811, 0.8153], ["Al", 0.0204, 0.1224, 0.7641], ["Al", 0.9239, 0.0889, 0.8937], ["O", 0.3852, 0.196, 0.9579], ["O", 0.8875, 0.7546, 0.8293], ["O", 0.1382, 0.701, 0.919], ["O", 0.0276, 0.0487, 0.8011], ["Al", 0.067, 0.1232, 0.8363], ["O", 0.9893, 0.9793, 0.6338], ["Al", 0.0116, 0.8438, 0.9456], ["Al", 0.278, 0.9883, 0.7072], ["N", 0.3627, 0.9813, 0.9092], ["Al", 0.2462, 0.2875, 0.8849], ["N", 0.1921, 0.3557, 0.6383], ["N", 0.4327, 0.2608, 0.7743], ["N", 0.1298, 0.6664, 0.6899], ["O", 0.5208, 0.8374, 0.8333], ["O", 0.6131, 0.64, 0.6798], ["O", 0.057, 0.4798, 0.8614], ["O", 0.6341, 0.8058, 0.9633], ["B", 0.0995, 0.6059, 0.7982], ["Al", 0.5403, 0.2618, 0.696], ["Al", 0.9456, 0.8621, 0.7994], ["O", 0.0632, 0.2716, 0.835], ["O", 0.3864, 0.1629, 0.7163], ["O", 0.0015, 0.5198, 0.9623], ["O", 0.3924, 0.3545, 0.9079], ["N", 0.8463, 0.1391, 0.6387], ["Al", 0.6423, 0.6506, 0.7871], ["O", 0.641, 0.2918, 0.8713], ["Al", 0.7168, 0.5964, 0.8421], ["O", 0.1594, 0.8523, 0.636], ["O", 0.0867, 0.6731, 0.8208], ["B", 0.1217, 0.3136, 0.9316], ["Al", 0.9801, 0.4874, 0.6969], ["O", 0.8778, 0.2194, 0.8872], ["Al", 0.4842, 0.6576, 0.9475], ["O", 0.7232, 0.3205, 0.9643], ["O", 0.7874, 0.6186, 0.6318], ["O", 0.1797, 0.9016, 0.9635], ["Al", 0.3445, 0.0199, 0.9454], ["Al", 0.481, 0.3659, 0.9394], ["Al", 0.6456, 0.6385, 0.6436], ["O", 0.7978, 0.9643, 0.9139], ["O", 0.7832, 0.1022, 0.9629], ["O", 0.0586, 0.932, 0.9143], ["O", 0.6795, 0.4471, 0.8195], ["O", 0.1218, 0.8393, 0.8675], ["O", 0.7514, 0.3611, 0.7671], ["Al", 0.9748, 0.3598, 0.8314], ["Al", 0.4721, 0.5276, 0.89], ["O", 0.4586, 0.3524, 0.6774], ["Al", 0.1388, 0.9935, 0.6515], ["O", 0.8774, 0.6682, 0.9586], ["O", 0.9283, 0.9788, 0.738], ["O", 0.7345, 0.34, 0.6328], ["O", 0.8461, 0.5731, 0.8643], ["Al", 0.0007, 0.7338, 0.6976], ["O", 0.4912, 0.6598, 0.7778], ["O", 0.0202, 0.5663, 0.632], ["O", 0.3961, 0.7, 0.7194], ["O", 0.616, 0.5328, 0.874], ["O", 0.6463, 0.4206, 0.715], ["O", 0.1743, 0.6777, 0.7753], ["O", 0.323, 0.0035, 0.7867], ["O", 0.623, 0.1336, 0.9132], ["O", 0.9436, 0.2244, 0.7645], ["O", 0.069, 0.1675, 0.6811], ["O", 0.0061, 0.4559, 0.7973], ["Al", 0.012, 0.0308, 0.7043], ["O", 0.2106, 0.1461, 0.8617], ["O", 0.5978, 0.6356, 0.8227], ["O", 0.495, 0.0277, 0.9638], ["O", 0.9336, 0.9371, 0.964], ["O", 0.4819, 0.5006, 0.9617], ["O", 0.6988, 0.8113, 0.6316], ["O", 0.2494, 0.8668, 0.7343], ["O", 0.3241, 0.6504, 0.9608], ["Al", 0.0954, 0.9746, 0.8795], ["Al", 0.2407, 0.8133, 0.892], ["Al", 0.7066, 0.168, 0.8746], ["N", 0.5439, 0.9957, 0.8722], ["O", 0.4255, 0.4595, 0.73], ["Al", 0.3461, 0.2692, 0.743], ["Al", 0.6636, 0.8085, 0.6957], ["Al", 0.5459, 0.4933, 0.7022], ["B", 0.4187, 0.1401, 0.7894], ["Al", 0.9126, 0.3604, 0.7649], ["O", 0.0326, 0.8317, 0.7727], ["O", 0.1667, 0.182, 0.7418], ["O", 0.3368, 0.744, 0.6376], ["O", 0.2857, 0.5677, 0.821], ["Al", 0.7197, 0.4557, 0.8901], ["N", 0.1046, 0.9331, 0.6902], ["Al", 0.832, 0.969, 0.6498], ["O", 0.631, 0.1906, 0.6825], ["O", 0.96, 0.0072, 0.8645], ["Al", 0.2465, 0.57, 0.8564]]}, "structure_after_r2scan": {"lattice_angstrom": [[9.567, 5.524, 0.0], [-9.567, 5.524, 0.0], [0.0, 0.0, 47.074]], "sites_fractional": [["Ga", 0.0061, 0.5065, 0.5942], ["Ga", 0.1663, 0.8363, 0.5961], ["Ga", 0.001, 0.0013, 0.5945], ["Ga", 0.1692, 0.3408, 0.5995], ["Ga", 0.3369, 0.6764, 0.5987], ["Ga", 0.3283, 0.1635, 0.5974], ["Ga", 0.4944, 0.4967, 0.5922], ["Ga", 0.6706, 0.8332, 0.5936], ["Ga", 0.5076, 0.0061, 0.5966], ["Ga", 0.6734, 0.3326, 0.5947], ["Ga", 0.8308, 0.6647, 0.5932], ["Ga", 0.8384, 0.1642, 0.5985], ["N", 0.1734, 0.6741, 0.5823], ["N", 0.3363, 0.0018, 0.5837], ["N", 0.1677, 0.1702, 0.5825], ["N", 0.332, 0.5081, 0.5824], ["N", 0.5035, 0.8366, 0.5834], ["N", 0.5001, 0.328, 0.5833], ["N", 0.6642, 0.6636, 0.5805], ["N", 0.8356, 0.0005, 0.5814], ["N", 0.6735, 0.1672, 0.582], ["N", 0.8362, 0.5011, 0.5809], ["N", 0.9994, 0.8323, 0.582], ["N", 0.0009, 0.3356, 0.5836], ["Ga", 0.1684, 0.668, 0.5409], ["Ga", 0.3341, 0.0008, 0.5415], ["Ga", 0.1672, 0.1681, 0.5413], ["Ga", 0.3313, 0.5012, 0.5412], ["Ga", 0.4994, 0.8331, 0.5413], ["Ga", 0.4997, 0.3313, 0.541], ["Ga", 0.6664, 0.6665, 0.5397], ["Ga", 0.834, 0.0011, 0.5405], ["Ga", 0.6682, 0.1663, 0.541], ["Ga", 0.8338, 0.4998, 0.5401], ["Ga", 0.0003, 0.8335, 0.5405], ["Ga", 0.0001, 0.3327, 0.5418], ["N", 0.0, 0.5, 0.5273], ["N", 0.1667, 0.8333, 0.5273], ["N", 0.0, 0.0, 0.5273], ["N", 0.1667, 0.3333, 0.5273], ["N", 0.3333, 0.6667, 0.5273], ["N", 0.3333, 0.1667, 0.5273], ["N", 0.5, 0.5, 0.5273], ["N", 0.6667, 0.8333, 0.5273], ["N", 0.5, 0.0, 0.5273], ["N", 0.6667, 0.3333, 0.5273], ["N", 0.8333, 0.6667, 0.5273], ["N", 0.8333, 0.1667, 0.5273], ["Ga", 0.0, 0.5, 0.4857], ["Ga", 0.1667, 0.8333, 0.4857], ["Ga", 0.0, 0.0, 0.4857], ["Ga", 0.1667, 0.3333, 0.4857], ["Ga", 0.3333, 0.6667, 0.4857], ["Ga", 0.3333, 0.1667, 0.4857], ["Ga", 0.5, 0.5, 0.4857], ["Ga", 0.6667, 0.8333, 0.4857], ["Ga", 0.5, 0.0, 0.4857], ["Ga", 0.6667, 0.3333, 0.4857], ["Ga", 0.8333, 0.6667, 0.4857], ["Ga", 0.8333, 0.1667, 0.4857], ["N", 0.1667, 0.6667, 0.4721], ["N", 0.3333, 1.0, 0.4721], ["N", 0.1667, 0.1667, 0.4721], ["N", 0.3333, 0.5, 0.4721], ["N", 0.5, 0.8333, 0.4721], ["N", 0.5, 0.3333, 0.4721], ["N", 0.6667, 0.6667, 0.4721], ["N", 0.8333, 1.0, 0.4721], ["N", 0.6667, 0.1667, 0.4721], ["N", 0.8333, 0.5, 0.4721], ["N", 0.0, 0.8333, 0.4721], ["N", 1.0, 0.3333, 0.4721], ["Ga", 0.1667, 0.6667, 0.4305], ["Ga", 0.3333, 1.0, 0.4305], ["Ga", 0.1667, 0.1667, 0.4305], ["Ga", 0.3333, 0.5, 0.4305], ["Ga", 0.5, 0.8333, 0.4305], ["Ga", 0.5, 0.3333, 0.4305], ["Ga", 0.6667, 0.6667, 0.4305], ["Ga", 0.8333, 1.0, 0.4305], ["Ga", 0.6667, 0.1667, 0.4305], ["Ga", 0.8333, 0.5, 0.4305], ["Ga", 0.0, 0.8333, 0.4305], ["Ga", 1.0, 0.3333, 0.4305], ["N", 0.0, 0.5, 0.4169], ["N", 0.1667, 0.8333, 0.4169], ["N", 0.0, 0.0, 0.4169], ["N", 0.1667, 0.3333, 0.4169], ["N", 0.3333, 0.6667, 0.4169], ["N", 0.3333, 0.1667, 0.4169], ["N", 0.5, 0.5, 0.4169], ["N", 0.6667, 0.8333, 0.4169], ["N", 0.5, 0.0, 0.4169], ["N", 0.6667, 0.3333, 0.4169], ["N", 0.8333, 0.6667, 0.4169], ["N", 0.8333, 0.1667, 0.4169], ["Ga", 0.0, 0.5, 0.3753], ["Ga", 0.1667, 0.8333, 0.3753], ["Ga", 0.0, 0.0, 0.3753], ["Ga", 0.1667, 0.3333, 0.3753], ["Ga", 0.3333, 0.6667, 0.3753], ["Ga", 0.3333, 0.1667, 0.3753], ["Ga", 0.5, 0.5, 0.3753], ["Ga", 0.6667, 0.8333, 0.3753], ["Ga", 0.5, 0.0, 0.3753], ["Ga", 0.6667, 0.3333, 0.3753], ["Ga", 0.8333, 0.6667, 0.3753], ["Ga", 0.8333, 0.1667, 0.3753], ["N", 0.1667, 0.6667, 0.3617], ["N", 0.3333, 1.0, 0.3617], ["N", 0.1667, 0.1667, 0.3617], ["N", 0.3333, 0.5, 0.3617], ["N", 0.5, 0.8333, 0.3617], ["N", 0.5, 0.3333, 0.3617], ["N", 0.6667, 0.6667, 0.3617], ["N", 0.8333, 1.0, 0.3617], ["N", 0.6667, 0.1667, 0.3617], ["N", 0.8333, 0.5, 0.3617], ["N", 0.0, 0.8333, 0.3617], ["N", 1.0, 0.3333, 0.3617], ["H", 0.3333, 1.0, 0.3401], ["H", 0.1667, 0.1667, 0.3401], ["H", 0.3333, 0.5, 0.3401], ["H", 0.5, 0.8333, 0.3401], ["H", 0.6667, 0.6667, 0.3401], ["H", 0.6667, 0.1667, 0.3401], ["H", 0.8333, 0.5, 0.3401], ["H", 0.0, 0.8333, 0.3401], ["H", 1.0, 0.3333, 0.3401], ["Ga", 0.9969, 0.5001, 0.0006], ["Ga", 0.1678, 0.8411, 0.0013], ["Ga", 0.9945, 0.995, 0.0004], ["Ga", 0.1617, 0.3289, 0.9962], ["Ga", 0.327, 0.6639, 0.0006], ["Ga", 0.3368, 0.171, 0.9981], ["Ga", 0.4972, 0.499, 0.001], ["Ga", 0.6603, 0.8281, 0.0025], ["Ga", 0.4968, 0.9992, 0.0024], ["Ga", 0.6707, 0.3303, 0.0019], ["Ga", 0.837, 0.6684, 0.9983], ["Ga", 0.8289, 0.161, 0.0008], ["N", 0.1651, 0.6705, 0.0135], ["N", 0.3339, 0.0058, 0.0146], ["N", 0.1659, 0.1648, 0.0116], ["N", 0.3267, 0.4954, 0.0132], ["N", 0.4938, 0.8301, 0.0144], ["N", 0.5026, 0.3343, 0.0131], ["N", 0.6679, 0.6638, 0.0134], ["N", 0.8294, 0.9961, 0.0148], ["N", 0.6656, 0.1631, 0.0154], ["N", 0.832, 0.5018, 0.0142], ["N", 0.998, 0.8315, 0.0144], ["N", 0.9976, 0.3305, 0.0124], ["Ga", 0.1667, 0.6676, 0.0551], ["Ga", 0.3332, 0.0013, 0.0555], ["Ga", 0.167, 0.1668, 0.054], ["Ga", 0.3315, 0.4986, 0.0547], ["Ga", 0.4988, 0.8329, 0.0556], ["Ga", 0.5001, 0.333, 0.0549], ["Ga", 0.6678, 0.6658, 0.055], ["Ga", 0.8333, 0.9999, 0.0556], ["Ga", 0.667, 0.1663, 0.056], ["Ga", 0.8334, 0.5011, 0.0552], ["Ga", 0.9992, 0.8327, 0.0553], ["Ga", 0.0004, 0.3328, 0.0544], ["N", 0.0, 0.5, 0.0688], ["N", 0.1667, 0.8333, 0.0688], ["N", 0.0, 0.0, 0.0688], ["N", 0.1667, 0.3333, 0.0688], ["N", 0.3333, 0.6667, 0.0688], ["N", 0.3333, 0.1667, 0.0688], ["N", 0.5, 0.5, 0.0688], ["N", 0.6667, 0.8333, 0.0688], ["N", 0.5, 0.0, 0.0688], ["N", 0.6667, 0.3333, 0.0688], ["N", 0.8333, 0.6667, 0.0688], ["N", 0.8333, 0.1667, 0.0688], ["Ga", 0.0, 0.5, 0.1103], ["Ga", 0.1667, 0.8333, 0.1103], ["Ga", 0.0, 0.0, 0.1103], ["Ga", 0.1667, 0.3333, 0.1103], ["Ga", 0.3333, 0.6667, 0.1103], ["Ga", 0.3333, 0.1667, 0.1103], ["Ga", 0.5, 0.5, 0.1103], ["Ga", 0.6667, 0.8333, 0.1103], ["Ga", 0.5, 0.0, 0.1103], ["Ga", 0.6667, 0.3333, 0.1103], ["Ga", 0.8333, 0.6667, 0.1103], ["Ga", 0.8333, 0.1667, 0.1103], ["N", 0.1667, 0.6667, 0.1239], ["N", 0.3333, 1.0, 0.1239], ["N", 0.1667, 0.1667, 0.1239], ["N", 0.3333, 0.5, 0.1239], ["N", 0.5, 0.8333, 0.1239], ["N", 0.5, 0.3333, 0.1239], ["N", 0.6667, 0.6667, 0.1239], ["N", 0.8333, 1.0, 0.1239], ["N", 0.6667, 0.1667, 0.1239], ["N", 0.8333, 0.5, 0.1239], ["N", 0.0, 0.8333, 0.1239], ["N", 1.0, 0.3333, 0.1239], ["Ga", 0.1667, 0.6667, 0.1655], ["Ga", 0.3333, 1.0, 0.1655], ["Ga", 0.1667, 0.1667, 0.1655], ["Ga", 0.3333, 0.5, 0.1655], ["Ga", 0.5, 0.8333, 0.1655], ["Ga", 0.5, 0.3333, 0.1655], ["Ga", 0.6667, 0.6667, 0.1655], ["Ga", 0.8333, 1.0, 0.1655], ["Ga", 0.6667, 0.1667, 0.1655], ["Ga", 0.8333, 0.5, 0.1655], ["Ga", 0.0, 0.8333, 0.1655], ["Ga", 1.0, 0.3333, 0.1655], ["N", 0.0, 0.5, 0.1791], ["N", 0.1667, 0.8333, 0.1791], ["N", 0.0, 0.0, 0.1791], ["N", 0.1667, 0.3333, 0.1791], ["N", 0.3333, 0.6667, 0.1791], ["N", 0.3333, 0.1667, 0.1791], ["N", 0.5, 0.5, 0.1791], ["N", 0.6667, 0.8333, 0.1791], ["N", 0.5, 0.0, 0.1791], ["N", 0.6667, 0.3333, 0.1791], ["N", 0.8333, 0.6667, 0.1791], ["N", 0.8333, 0.1667, 0.1791], ["Ga", 0.0, 0.5, 0.2207], ["Ga", 0.1667, 0.8333, 0.2207], ["Ga", 0.0, 0.0, 0.2207], ["Ga", 0.1667, 0.3333, 0.2207], ["Ga", 0.3333, 0.6667, 0.2207], ["Ga", 0.3333, 0.1667, 0.2207], ["Ga", 0.5, 0.5, 0.2207], ["Ga", 0.6667, 0.8333, 0.2207], ["Ga", 0.5, 0.0, 0.2207], ["Ga", 0.6667, 0.3333, 0.2207], ["Ga", 0.8333, 0.6667, 0.2207], ["Ga", 0.8333, 0.1667, 0.2207], ["N", 0.1667, 0.6667, 0.2343], ["N", 0.3333, 1.0, 0.2343], ["N", 0.1667, 0.1667, 0.2343], ["N", 0.3333, 0.5, 0.2343], ["N", 0.5, 0.8333, 0.2343], ["N", 0.5, 0.3333, 0.2343], ["N", 0.6667, 0.6667, 0.2343], ["N", 0.8333, 1.0, 0.2343], ["N", 0.6667, 0.1667, 0.2343], ["N", 0.8333, 0.5, 0.2343], ["N", 0.0, 0.8333, 0.2343], ["N", 1.0, 0.3333, 0.2343], ["H", 0.3333, 1.0, 0.256], ["H", 0.1667, 0.1667, 0.256], ["H", 0.3333, 0.5, 0.256], ["H", 0.5, 0.8333, 0.256], ["H", 0.6667, 0.6667, 0.256], ["H", 0.6667, 0.1667, 0.256], ["H", 0.8333, 0.5, 0.256], ["H", 0.0, 0.8333, 0.256], ["H", 1.0, 0.3333, 0.256], ["O", 0.4981, 0.6587, 0.9124], ["Al", 0.9803, 0.4034, 0.8949], ["N", 0.1148, 0.434, 0.9209], ["B", 0.4927, 0.0273, 0.8983], ["Al", 0.3373, 0.3372, 0.6497], ["O", 0.6731, 0.5388, 0.7672], ["O", 0.306, 0.4603, 0.8709], ["Al", 0.8458, 0.5073, 0.6461], ["O", 0.8686, 0.5621, 0.6808], ["O", 0.5222, 0.1819, 0.808], ["O", 0.7827, 0.252, 0.8372], ["O", 0.6535, 0.4483, 0.9274], ["Al", 0.8283, 0.4878, 0.9443], ["N", 0.3252, 0.7496, 0.8707], ["O", 0.6464, 0.7284, 0.7305], ["Al", 0.4604, 0.63, 0.7422], ["Al", 0.8383, 0.7971, 0.7474], ["Al", 0.0209, 0.2667, 0.6588], ["Al", 0.7879, 0.9497, 0.9486], ["O", 0.0935, 0.2122, 0.9087], ["O", 0.8756, 0.6838, 0.7271], ["Al", 0.7765, 0.4968, 0.7414], ["Al", 0.1641, 0.7035, 0.652], ["O", 0.9227, 0.4599, 0.7326], ["O", 0.5451, 0.0346, 0.6352], ["O", 0.8605, 0.4472, 0.9098], ["Al", 0.6595, 0.1501, 0.9487], ["O", 0.487, 0.4929, 0.6314], ["Al", 0.6413, 0.2838, 0.8342], ["Al", 0.4638, 0.8969, 0.6604], ["B", 0.4578, 0.8578, 0.8583], ["Al", 0.1808, 0.8469, 0.7711], ["O", 0.7768, 0.8095, 0.7814], ["Al", 0.709, 0.1839, 0.6528], ["O", 0.2891, 0.1555, 0.6377], ["O", 0.9369, 0.3519, 0.6738], ["O", 0.1404, 0.2862, 0.9583], ["Al", 0.6007, 0.363, 0.7853], ["O", 0.8403, 0.9113, 0.6853], ["O", 0.5942, 0.8871, 0.6774], ["O", 0.3544, 0.9079, 0.6864], ["Al", 0.9891, 0.6987, 0.8474], ["Al", 0.2778, 0.7583, 0.7127], ["Al", 0.1531, 0.5901, 0.9404], ["Al", 0.4499, 0.6776, 0.8157], ["Al", 0.0095, 0.118, 0.7637], ["Al", 0.9189, 0.0897, 0.8933], ["O", 0.3846, 0.1993, 0.9582], ["O", 0.879, 0.7543, 0.8298], ["O", 0.1322, 0.7103, 0.9209], ["O", 0.0202, 0.0494, 0.8009], ["Al", 0.0624, 0.1257, 0.836], ["O", 0.9886, 0.9791, 0.6338], ["Al", 0.0116, 0.8426, 0.9448], ["Al", 0.2733, 0.9871, 0.7074], ["N", 0.358, 0.9843, 0.9091], ["Al", 0.2418, 0.2895, 0.8847], ["N", 0.187, 0.3557, 0.6385], ["N", 0.4178, 0.2562, 0.7742], ["N", 0.1212, 0.6628, 0.6903], ["O", 0.5126, 0.8321, 0.8343], ["O", 0.6129, 0.6395, 0.6801], ["O", 0.0494, 0.4794, 0.8613], ["O", 0.6312, 0.8061, 0.9633], ["B", 0.0844, 0.6037, 0.7978], ["Al", 0.5338, 0.2628, 0.696], ["Al", 0.9325, 0.8625, 0.8002], ["O", 0.0552, 0.2717, 0.8348], ["O", 0.3794, 0.1623, 0.716], ["O", 0.9983, 0.5197, 0.9625], ["O", 0.3871, 0.3567, 0.908], ["N", 0.8421, 0.1359, 0.6389], ["Al", 0.6321, 0.6469, 0.7872], ["O", 0.6345, 0.291, 0.8716], ["Al", 0.7086, 0.5932, 0.8422], ["O", 0.1575, 0.8525, 0.6362], ["O", 0.0762, 0.6733, 0.8204], ["B", 0.1167, 0.317, 0.9313], ["Al", 0.9701, 0.4842, 0.6969], ["O", 0.8721, 0.2193, 0.8871], ["Al", 0.4808, 0.6583, 0.9473], ["O", 0.7214, 0.3204, 0.9644], ["O", 0.782, 0.6146, 0.6316], ["O", 0.1782, 0.9075, 0.964], ["Al", 0.342, 0.0229, 0.9451], ["Al", 0.4777, 0.3679, 0.939], ["Al", 0.643, 0.6378, 0.6441], ["O", 0.7936, 0.9651, 0.9136], ["O", 0.7796, 0.1008, 0.9629], ["O", 0.0548, 0.9365, 0.9143], ["O", 0.6693, 0.4428, 0.8197], ["O", 0.1144, 0.8387, 0.8678], ["O", 0.7394, 0.3547, 0.7672], ["Al", 0.9658, 0.3588, 0.8315], ["Al", 0.4675, 0.5298, 0.8895], ["O", 0.4539, 0.3554, 0.6778], ["Al", 0.1362, 0.9924, 0.6522], ["O", 0.8759, 0.6679, 0.9586], ["O", 0.9141, 0.9744, 0.7382], ["O", 0.7316, 0.3377, 0.6327], ["O", 0.84, 0.5711, 0.8641], ["Al", 0.9932, 0.7329, 0.6978], ["O", 0.4811, 0.6556, 0.7783], ["O", 0.0168, 0.5679, 0.632], ["O", 0.3796, 0.6913, 0.7211], ["O", 0.6105, 0.5314, 0.8744], ["O", 0.6393, 0.4189, 0.7154], ["O", 0.1539, 0.6746, 0.7743], ["O", 0.3015, 0.9997, 0.7883], ["O", 0.6186, 0.1332, 0.9133], ["O", 0.9392, 0.225, 0.764], ["O", 0.0582, 0.1668, 0.6815], ["O", 0.9936, 0.4539, 0.7974], ["Al", 0.0145, 0.0372, 0.7063], ["O", 0.2058, 0.1482, 0.8615], ["O", 0.5884, 0.6309, 0.823], ["O", 0.4921, 0.0291, 0.9639], ["O", 0.9292, 0.9338, 0.9639], ["O", 0.4783, 0.5014, 0.9618], ["O", 0.6981, 0.8113, 0.632], ["O", 0.2403, 0.8673, 0.7348], ["O", 0.3207, 0.6511, 0.9608], ["Al", 0.0912, 0.9764, 0.8793], ["Al", 0.2342, 0.8149, 0.8924], ["Al", 0.6999, 0.1665, 0.8746], ["N", 0.5382, 0.9949, 0.8723], ["O", 0.4147, 0.4543, 0.7302], ["Al", 0.3346, 0.265, 0.7423], ["Al", 0.6653, 0.8072, 0.6967], ["Al", 0.542, 0.4961, 0.7033], ["B", 0.4024, 0.1366, 0.7899], ["Al", 0.902, 0.3571, 0.765], ["O", 0.0128, 0.8312, 0.7717], ["O", 0.1524, 0.1698, 0.7393], ["O", 0.3329, 0.7425, 0.638], ["O", 0.2759, 0.5691, 0.821], ["Al", 0.7145, 0.4551, 0.8901], ["N", 0.1003, 0.9333, 0.6906], ["Al", 0.8334, 0.9687, 0.6506], ["O", 0.6229, 0.1898, 0.6825], ["O", 0.9554, 0.0083, 0.8642], ["Al", 0.2397, 0.5717, 0.8565]]}, "definitions": "The barrier for holes is the channel's valence edge less the insulator's, and that for electrons is the insulator's conduction edge less the channel's. By our own rule, the glass's valence edge passes over one filled level for every 20 anions, which in oxides usually puts it 0.2 to 0.7 eV under the highest, and with nitrogen can put it further. Its conduction edge passes over up to as many empty levels that are spread over fewer than ten atoms.", "run_times": ["r²SCAN and HSE06 on the channel's crystal (4 atoms): 11 s on 16 vCPUs (Intel Xeon).", "melt, quench and vibrations of the glass with PET-MAD, 6 runs (124 atoms): 2,719 to 2,850 s each on 4 vCPUs (AMD EPYC).", "r²SCAN relaxation of the glass in the DFT code, 6 runs (124 atoms): 124 to 385 s each on 16 vCPUs (AMD EPYC, Intel Xeon).", "levels of the glass in the DFT code, once with HSE06 and twice with dielectric-dependent PBE0, 6 runs (124 atoms): 213 to 291 s each on 16 vCPUs (Intel Xeon).", "melt and quench of the insulator on the channel with PET-MAD, 10 runs (310 atoms): 1,317 to 3,810 s each on 16 vCPUs (AMD EPYC, Intel Xeon).", "r²SCAN relaxation of the stack in the DFT code, 10 runs (400 atoms): 269 to 1,374 s each on 16 vCPUs (AMD EPYC, Intel Xeon)."]}